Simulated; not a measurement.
{"formula": "C16H24CdN8O8", "space_group": "P-1", "property": "electric field gradients and quadrupole couplings", "method": {"name": "r²SCAN+rVV10", "program": "dft", "known_error": "In our tests on 74 crystals, 83 quadrupole couplings of various elements lay typically 10% from the measured ones, and within 25% four times in five, though small ones can be far off."}, "notes": ["The gradients are for atoms at rest. Vzz is the tensor's principal value of largest size. A coupling is the size of eQVzz/h, for the isotope's tabulated quadrupole moment Q (Stone, IAEA, INDC(NDS)-0833, 2021). A site's number counts its element's sites in the structure's order.", "Our tests had no ²H, and no ¹⁴N in a molecule. Where water or a CH₃, NH₃ or NH₄ group turns, a measured coupling is an average, and can be far smaller.", "The remaining notes are on the crystal's structure and ground state.", "In a crystal of molecules, the gap in r²SCAN+rVV10 was typically 35 to 45% narrower than by G₀W₀ in our tests."], "caution": "Some of these results are doubtful; see the notes after them.", "values": {"sites": {"Cd": {"Vzz_1e21_V_per_m2": -7.26, "asymmetry": 0.95}, "C1": {"Vzz_1e21_V_per_m2": -2.02, "asymmetry": 0.1}, "C2": {"Vzz_1e21_V_per_m2": -2.22, "asymmetry": 0.36}, "C3": {"Vzz_1e21_V_per_m2": 0.55, "asymmetry": 0.66}, "C4": {"Vzz_1e21_V_per_m2": -1.13, "asymmetry": 0.42}, "C5": {"Vzz_1e21_V_per_m2": 4.16, "asymmetry": 0.41}, "C6": {"Vzz_1e21_V_per_m2": -2.48, "asymmetry": 0.39}, "C7": {"Vzz_1e21_V_per_m2": -1.12, "asymmetry": 0.56}, "C8": {"Vzz_1e21_V_per_m2": -2.19, "asymmetry": 0.15}, "O1": {"Vzz_1e21_V_per_m2": -12.6, "asymmetry": 0.85, "isotope": "17O", "quadrupole_coupling_size_MHz": 7.83, "highest_NQR_line_MHz": 2.12}, "O2": {"Vzz_1e21_V_per_m2": -12.8, "asymmetry": 0.47, "isotope": "17O", "quadrupole_coupling_size_MHz": 7.92, "highest_NQR_line_MHz": 2.28}, "O3": {"Vzz_1e21_V_per_m2": -11.2, "asymmetry": 0.84, "isotope": "17O", "quadrupole_coupling_size_MHz": 6.91, "highest_NQR_line_MHz": 1.88}, "O4": {"Vzz_1e21_V_per_m2": -13.0, "asymmetry": 0.85, "isotope": "17O", "quadrupole_coupling_size_MHz": 8.07, "highest_NQR_line_MHz": 2.19}, "N1": {"Vzz_1e21_V_per_m2": -5.6, "asymmetry": 0.5, "Vzz_axis": "at 53° to its shortest bond (to C)", "isotope": "14N", "quadrupole_coupling_size_MHz": 2.77, "highest_NQR_line_MHz": 2.43}, "N2": {"Vzz_1e21_V_per_m2": 3.5, "asymmetry": 0.9, "Vzz_axis": "at 86° to the line to its nearest atom, an H", "isotope": "14N", "quadrupole_coupling_size_MHz": 1.73, "highest_NQR_line_MHz": 1.69}, "N3": {"Vzz_1e21_V_per_m2": -5.37, "asymmetry": 0.5, "Vzz_axis": "at 53° to its shortest bond (to C)", "isotope": "14N", "quadrupole_coupling_size_MHz": 2.65, "highest_NQR_line_MHz": 2.32}, "N4": {"Vzz_1e21_V_per_m2": -4.1, "asymmetry": 0.66, "Vzz_axis": "at 90° to the line to its nearest atom, an H", "isotope": "14N", "quadrupole_coupling_size_MHz": 2.03, "highest_NQR_line_MHz": 1.85}, "H1": {"Vzz_1e21_V_per_m2": 3.43, "asymmetry": 0.12, "isotope": "2H", "quadrupole_coupling_size_MHz": 0.237, "highest_NQR_line_MHz": 0.185}, "H2": {"Vzz_1e21_V_per_m2": 3.0, "asymmetry": 0.1, "isotope": "2H", "quadrupole_coupling_size_MHz": 0.208, "highest_NQR_line_MHz": 0.161}, "H3": {"Vzz_1e21_V_per_m2": 2.71, "asymmetry": 0.04, "isotope": "2H", "quadrupole_coupling_size_MHz": 0.187, "highest_NQR_line_MHz": 0.142}, "H4": {"Vzz_1e21_V_per_m2": 2.76, "asymmetry": 0.04, "isotope": "2H", "quadrupole_coupling_size_MHz": 0.19, "highest_NQR_line_MHz": 0.145}, "H5": {"Vzz_1e21_V_per_m2": 2.87, "asymmetry": 0.09, "isotope": "2H", "quadrupole_coupling_size_MHz": 0.198, "highest_NQR_line_MHz": 0.153}, "H6": {"Vzz_1e21_V_per_m2": 3.37, "asymmetry": 0.11, "isotope": "2H", "quadrupole_coupling_size_MHz": 0.233, "highest_NQR_line_MHz": 0.181}, "H7": {"Vzz_1e21_V_per_m2": 2.96, "asymmetry": 0.08, "isotope": "2H", "quadrupole_coupling_size_MHz": 0.204, "highest_NQR_line_MHz": 0.157}, "H8": {"Vzz_1e21_V_per_m2": 2.53, "asymmetry": 0.19, "isotope": "2H", "quadrupole_coupling_size_MHz": 0.175, "highest_NQR_line_MHz": 0.14}, "H9": {"Vzz_1e21_V_per_m2": 2.14, "asymmetry": 0.2, "isotope": "2H", "quadrupole_coupling_size_MHz": 0.148, "highest_NQR_line_MHz": 0.119}, "H10": {"Vzz_1e21_V_per_m2": 3.39, "asymmetry": 0.12, "isotope": "2H", "quadrupole_coupling_size_MHz": 0.234, "highest_NQR_line_MHz": 0.182}, "H11": {"Vzz_1e21_V_per_m2": 2.89, "asymmetry": 0.09, "isotope": "2H", "quadrupole_coupling_size_MHz": 0.2, "highest_NQR_line_MHz": 0.154}, "H12": {"Vzz_1e21_V_per_m2": 3.63, "asymmetry": 0.12, "isotope": "2H", "quadrupole_coupling_size_MHz": 0.251, "highest_NQR_line_MHz": 0.196}}}, "structure": {"cell": {"a": 7.541, "b": 7.726, "c": 9.689, "alpha": 93.63, "beta": 95.97, "gamma": 111.38}, "sites": [["Cd", "1a", 0, 0, 0], ["C", "2i", 0.0319, 0.6882, 0.7295], ["C", "2i", 0.1043, 0.4654, 0.3495], ["C", "2i", 0.1024, 0.0273, 0.486], ["C", "2i", 0.2422, 0.347, 0.2027], ["C", "2i", 0.2473, 0.1921, 0.5808], ["C", "2i", 0.3582, 0.6612, 0.9662], ["C", "2i", 0.3791, 0.3164, 0.1217], ["C", "2i", 0.4882, 0.1946, 0.9602], ["O", "2i", 0.0958, 0.8237, 0.1644], ["O", "2i", 0.1961, 0.2809, 0.6707], ["O", "2i", 0.422, 0.2319, 0.5609], ["O", "2i", 0.4558, 0.0337, 0.322], ["N", "2i", 0.0556, 0.2387, 0.1787], ["N", "2i", 0.2764, 0.4849, 0.3059], ["N", "2i", 0.3249, 0.1818, 0.0156], ["N", "2i", 0.4297, 0.5854, 0.8641], ["H", "2i", 0.0039, 0.7881, 0.2318], ["H", "2i", 0.0937, 0.564, 0.4287], ["H", "2i", 0.1151, 0.063, 0.3791], ["H", "2i", 0.1499, 0.9099, 0.4937], ["H", "2i", 0.1848, 0.7497, 0.7264], ["H", "2i", 0.2208, 0.8982, 0.2193], ["H", "2i", 0.2078, 0.6084, 0.9779], ["H", "2i", 0.3511, 0.4724, 0.7909], ["H", "2i", 0.4076, 0.5901, 0.3489], ["H", "2i", 0.4465, 0.1139, 0.4014], ["H", "2i", 0.4862, 0.0989, 0.8737], ["H", "2i", 0.4975, 0.9413, 0.3649]], "relaxed_in": "r²SCAN+rVV10", "starting_structure": "a measured one from the Crystallography Open Database"}, "ground_state": {"method": "r²SCAN+rVV10", "program": "dft", "energy_above_hull_meV_per_atom": 132, "magnetic_order": "none"}, "notes_on_the_results": {"notes": ["By Löwdin's projections, N1's p orbital along the axis of Vzz holds 1.56 electrons, and the two across it 1.22 each on average; N3's p orbital along the axis of Vzz holds 1.56 electrons, and the two across it 1.22 each on average; N4's p orbital along the axis of Vzz holds 1.48 electrons, and the two across it 1.25 each on average. These counts move charge from anions to cations, so they compare only between sites with like neighbours, and to about 0.03 electron. In our tests such counts followed large changes of a gradient, but not always those of about 10%.", "Where the asymmetry is near 1, Vzz's sign and axis say little."]}, "run_times": {"this_property": ["r²SCAN+rVV10 single point with electric field gradients (57 atoms, 80 k-points): 24 s on 16 vCPUs (AMD EPYC).", "r²SCAN+rVV10 single point (57 atoms, 80 k-points): 35 s on 16 vCPUs (AMD EPYC).", "Together these used 16 vCPU-minutes."]}}